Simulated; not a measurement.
{"formula": "HfTiSi4", "space_group": "Amm2", "property": "electric field gradients and quadrupole couplings", "method": {"name": "r²SCAN", "program": "dft", "known_error": "In our tests on 74 crystals, 83 quadrupole couplings of various elements lay typically 10% from the measured ones, and within 25% four times in five, though small ones can be far off."}, "notes": ["The gradients are for atoms at rest. Vzz is the tensor's principal value of largest size. A coupling is the size of eQVzz/h, for the isotope's tabulated quadrupole moment Q (Stone, IAEA, INDC(NDS)-0833, 2021). A site's number counts its element's sites in the structure's order.", "Spin–orbit coupling is left out, which can move the gradients at and beside Hf. In our tests it moved some heavy elements' by next to nothing, and Bi's in Bi₂Se₃ by over half."], "caution": "Some of these results are doubtful; see the notes after them.", "structure": {"cell": {"a": 3.603, "b": 3.59, "c": 14.104}, "sites": [["Hf", "2a", 0, 0, 0], ["Ti", "2b", 0.5, 0, 0.2095], ["Si", "2a", 0, 0, 0.3502], ["Si", "2a", 0, 0, 0.669], ["Si", "2b", 0.5, 0, 0.5583], ["Si", "2b", 0.5, 0, 0.8504]], "relaxed_in": "r²SCAN", "starting_structure": "a calculated one, made by putting other elements into a structure from the Materials Project or the Crystallography Open Database and relaxing it with the learned potential PET-OMat"}, "values": {"sites": {"Hf": {"Vzz_1e21_V_per_m2": 1.3, "asymmetry": 0.67, "isotope": "177Hf", "quadrupole_coupling_size_MHz": 106, "highest_NQR_line_MHz": 21.6}, "Ti": {"Vzz_1e21_V_per_m2": -0.77, "asymmetry": 0.41, "Vzz_axis": "along c", "isotope": "49Ti", "quadrupole_coupling_size_MHz": 4.63, "highest_NQR_line_MHz": 0.974}, "Si1": {"Vzz_1e21_V_per_m2": -3.03, "asymmetry": 0.0}, "Si2": {"Vzz_1e21_V_per_m2": 4.31, "asymmetry": 0.29}, "Si3": {"Vzz_1e21_V_per_m2": 3.48, "asymmetry": 0.41}, "Si4": {"Vzz_1e21_V_per_m2": -3.17, "asymmetry": 0.02}}}, "ground_state": {"method": "r²SCAN", "program": "dft", "energy_above_hull_meV_per_atom": 11, "magnetic_order": "none"}, "notes_on_the_results": {"notes": ["At Hf, Si1, Si2, Si3 and Si4, a coarser mesh of k-points may change the gradient by up to a quarter, or by 0.04 × 10²¹ V/m² where it is small."]}, "run_times": {"this_property": ["r²SCAN single point with electric field gradients (6 atoms, 4,320 k-points): 23 s on 16 vCPUs (AMD EPYC).", "r²SCAN single point with electric field gradients (6 atoms, 1,944 k-points): 42 s on 4 vCPUs (AMD EPYC).", "Together these used 8.9 vCPU-minutes."]}}